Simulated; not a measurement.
{"formula": "RbNaTcBr6", "space_group": "P-31c", "property": "magnetic ordering temperature, exchange couplings and magnons", "method": {"name": "r²SCAN+rVV10 fit to collinear orders' energies, with a classical Monte Carlo", "program": "The DFT code and UppASD 6.0.2", "known_error": "On insulators in our tests, it came within a quarter of the measured ordering temperature for 8 of 17, and was mostly too high."}, "notes": ["These values belong to the calculated collinear order, which may well not be the real one, and another order would have others.", "The couplings are from the energies of collinear orders, with the relaxed crystal held. 9 runs were made, in cells of up to 36 atoms. The k-meshes have 8 to 32 points.", "The model leaves out anisotropy, which can hold a collinear order against a small gain.", "The Curie–Weiss temperature is much rougher than an ordering temperature, and can have the wrong sign where couplings compete.", "A coupling's neighbours are the number of such pairs that an atom of its first site has, on average.", "With the same couplings, quantum spins S would have mean-field and Curie–Weiss temperatures (S + 1)/S times as large as these classical ones.", "The remaining notes are on the crystal's structure and ground state.", "Without a U, the gap in r²SCAN+rVV10 of a compound with moments on an open d shell can be several times too narrow.", "r²SCAN+rVV10 can choose the wrong magnetic order, or give one to a crystal that really has none."], "caution": "Some of these results are doubtful; see the notes after them.", "structure": {"cell": {"a": 7.196, "c": 13.913}, "sites": [["Rb", "2b", 0, 0, 0], ["Na", "2c", "1/3", "2/3", 0.25], ["Tc", "2d", "2/3", "1/3", 0.25], ["Br", "12i", 0.0409, 0.3913, 0.6439]], "relaxed_in": "r²SCAN+rVV10", "starting_structure": "a calculated one from the Alexandria database"}, "values": {"neel_temperature_K": null, "mean_field_temperature_K": null, "curie_weiss_temperature_K": -16, "model_keeps_the_order": false, "magnon_bandwidth_meV": null, "mean_spins_with_what_they_induce_μB": {"Tc": 3.0}, "chief_couplings": [{"pair": "Tc–Tc", "distance_Å": 7.2, "neighbours": 6, "spins": "67% opposed", "J_meV": -0.55}, {"pair": "Tc–Tc", "distance_Å": 8.1, "neighbours": 6, "spins": "67% opposed", "J_meV": -0.12}]}, "ground_state": {"method": "r²SCAN+rVV10", "program": "dft", "energy_above_hull_meV_per_atom": 64, "magnetic_order": "antiferromagnetic"}, "notes_on_the_results": {"notes": ["They are fitted to E = −Σ J e·e over pairs of unit vectors, so a positive J favours parallel spins. There are 2 couplings, out to 8.1 Å, which take in those of longer bonds. The fit misses the energies by 0.04 meV per spin, where those energies span 2.7 meV per spin. So large a misfit could hide weak couplings that matter, so the results are rough.", "All of one atom's couplings add up to: Tc +1.34 meV. In such a sum each counts as positive where it favours this order. In the model, parallel spins lie 2.7 meV per spin above this order, with the structure held.", "Cooled in UppASD, the model ends in a spiral or canted state, 0.16 meV per spin below this order. That gain is 19.7% of the cooled state's energy. In that state the Tc–Tc pairs at 7.20 Å that are parallel in this order have a mean cosine of −0.31, and the Tc–Tc pairs at 7.20 Å that are opposed in this order have a mean cosine of −0.59.", "In a classical Monte Carlo (UppASD) the cooled state orders at 2.1 K, against 6.4 K in mean field. Since that state isn't the collinear order that was calculated, neither of its temperatures is given as a value. In one direction its order has next to no stiffness, since its layers or chains are hardly coupled or since couplings cancel, and a lone layer or chain of such spins never quite orders. So the Monte Carlo's figure is only an estimate: the temperature at which the order spreads across the finite sample that was simulated, or across one of its layers. Whether and where the real crystal orders would depend on its anisotropy and on quantum fluctuations, which are left out."]}, "run_times": {"this_property": ["r²SCAN+rVV10 single point, 9 runs (spin-polarised): from 8 s (18 atoms, 32 k-points) to 41 s (36 atoms, 12 k-points) on 16 vCPUs (Intel Xeon), summing to 3.2 min.", "UppASD, classical Heisenberg Monte Carlo temperature scan with the model's ground state (4 spins and 24 couplings per cell, supercells of some thousands of spins): 47 s on 16 vCPUs (AMD EPYC).", "Together these used 64 vCPU-minutes."]}}